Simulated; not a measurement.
{"series": "infrared bands: dissociative adsorption, as the site's atoms change (reaction: Si₂H₆(g) → Si₂H₅* + H*; crystal: Si; face: (110); cover of the other sites: H; site: two bonded surface atoms)", "what_changes": "the site's atoms", "about": "These values are gathered from the members' own records, and the series may have further members that aren't given here. A pair of members is compared in the methods that have both. The methods disagree on it if two put it in opposite orders, each by more than any stated margin, and it's otherwise too close to tell if one is within that margin. Signs are counted likewise. A percentage is null where the mean size is within the margin. Agreement between methods doesn't show that they're right.", "quantities": [{"quantity": "the harmonic wavenumber of the mean M–H stretch of MH₃, after the step, in cm⁻¹", "methods_and_checks": ["Plane-wave PAW DFT on slabs in VASP 6.6.1, with each method's force constants at its own minimum, for the atoms around the named group alone. In the quantity's name, M stands for an added group's central atom, A for one of the face's own atoms other than C, N, O or a chalcogen, and Hal for a halogen. A mean is over r²SCAN+rVV10's modes of that motion, by our code's assignment, whatever their phase or intensity, so neither it nor a highest mode need be where a member's band peaks. The other methods' modes are matched to those. Anharmonicity, which these values lack, lowers a stretch of H by about 4%, or more if it's hydrogen-bonded. Against 31 measured bands of groups on semiconductors, r²SCAN+rVV10's wavenumbers (with anharmonicity for stretches of H, and otherwise harmonic) are a median 0.6% off, or 12 cm⁻¹, with 12 too high. 30 are within 6%, and the worst is 7% off. Of 23 differences of 20 cm⁻¹ or more between like bands, 23 have the right sign, and their median error is 30%. That passed our marks, which were a median of 2.5%, nine in ten within 6%, four signs in five, and differences to 50%."], "members": [{"member": "at two bonded surface atoms (bare Ge and bare Ge)", "note": "Here it's the mean Si–H stretch of SiH₃ on Si.", "r²SCAN+rVV10": 2212.0, "rev-vdW-DF2": 2142.0, "PBEsol": 2141.0}, {"member": "at two bonded surface atoms (bare Si and bare Ge)", "note": "Here it's the mean Si–H stretch of SiH₃ on Si.", "r²SCAN+rVV10": 2212.0, "rev-vdW-DF2": 2142.0, "PBEsol": 2141.0}, {"member": "at two bonded surface atoms (bare Si and bare Si)", "note": "Here it's the mean Si–H stretch of SiH₃ on Si.", "r²SCAN+rVV10": 2211.0, "rev-vdW-DF2": 2141.0, "PBEsol": 2141.0}], "agreement": {"margin": 10.0, "all methods": {"on_each_member's_sign": {"agree": 3, "disagree": 0}, "on_each_pair's_order": {"agree": 0, "disagree": 0, "too_close_to_tell": 3}}, "rev-vdW-DF2 against r²SCAN+rVV10": {"on_each_member's_sign": {"agree": 3, "disagree": 0}, "on_each_pair's_order": {"agree": 0, "disagree": 0, "too_close_to_tell": 3}, "mean_difference": -70.0, "mean_absolute_difference_as_percent_of_the_mean_size": 3.2, "mean_absolute_difference_in_changes_between_members_as_percent_of_their_mean_size": null}, "PBEsol against r²SCAN+rVV10": {"on_each_member's_sign": {"agree": 3, "disagree": 0}, "on_each_pair's_order": {"agree": 0, "disagree": 0, "too_close_to_tell": 3}, "mean_difference": -70.7, "mean_absolute_difference_as_percent_of_the_mean_size": 3.2, "mean_absolute_difference_in_changes_between_members_as_percent_of_their_mean_size": null}}}, {"quantity": "the harmonic wavenumber of the mean M–H stretch of MH₂, after the step, in cm⁻¹", "methods_and_checks": ["Plane-wave PAW DFT on slabs in VASP 6.6.1, with each method's force constants at its own minimum, for the atoms around the named group alone. In the quantity's name, M stands for an added group's central atom, A for one of the face's own atoms other than C, N, O or a chalcogen, and Hal for a halogen. A mean is over r²SCAN+rVV10's modes of that motion, by our code's assignment, whatever their phase or intensity, so neither it nor a highest mode need be where a member's band peaks. The other methods' modes are matched to those. Anharmonicity, which these values lack, lowers a stretch of H by about 4%, or more if it's hydrogen-bonded. Against 31 measured bands of groups on semiconductors, r²SCAN+rVV10's wavenumbers (with anharmonicity for stretches of H, and otherwise harmonic) are a median 0.6% off, or 12 cm⁻¹, with 12 too high. 30 are within 6%, and the worst is 7% off. Of 23 differences of 20 cm⁻¹ or more between like bands, 23 have the right sign, and their median error is 30%. That passed our marks, which were a median of 2.5%, nine in ten within 6%, four signs in five, and differences to 50%."], "members": [{"member": "at two bonded surface atoms (bare Ge and bare Ge)", "note": "Here it's the mean Si–H stretch of SiH₂ on Ge and Si.", "r²SCAN+rVV10": 2174.0, "rev-vdW-DF2": 2099.0, "PBEsol": 2103.0}, {"member": "at two bonded surface atoms (bare Si and bare Ge)", "note": "Here it's the mean Si–H stretch of SiH₂ on Ge and Si.", "r²SCAN+rVV10": 2173.0, "rev-vdW-DF2": 2100.0, "PBEsol": 2104.0}, {"member": "at two bonded surface atoms (bare Si and bare Si)", "note": "Here it's the mean Si–H stretch of SiH₂ on two Si.", "r²SCAN+rVV10": 2168.0, "rev-vdW-DF2": 2095.0, "PBEsol": 2099.0}], "agreement": {"margin": 10.0, "all methods": {"on_each_member's_sign": {"agree": 3, "disagree": 0}, "on_each_pair's_order": {"agree": 0, "disagree": 0, "too_close_to_tell": 3}}, "rev-vdW-DF2 against r²SCAN+rVV10": {"on_each_member's_sign": {"agree": 3, "disagree": 0}, "on_each_pair's_order": {"agree": 0, "disagree": 0, "too_close_to_tell": 3}, "mean_difference": -73.7, "mean_absolute_difference_as_percent_of_the_mean_size": 3.4, "mean_absolute_difference_in_changes_between_members_as_percent_of_their_mean_size": null}, "PBEsol against r²SCAN+rVV10": {"on_each_member's_sign": {"agree": 3, "disagree": 0}, "on_each_pair's_order": {"agree": 0, "disagree": 0, "too_close_to_tell": 3}, "mean_difference": -69.7, "mean_absolute_difference_as_percent_of_the_mean_size": 3.2, "mean_absolute_difference_in_changes_between_members_as_percent_of_their_mean_size": null}}}, {"quantity": "the harmonic wavenumber of the mean scissor of MH₂, after the step, in cm⁻¹", "methods_and_checks": ["Plane-wave PAW DFT on slabs in VASP 6.6.1, with each method's force constants at its own minimum, for the atoms around the named group alone. In the quantity's name, M stands for an added group's central atom, A for one of the face's own atoms other than C, N, O or a chalcogen, and Hal for a halogen. A mean is over r²SCAN+rVV10's modes of that motion, by our code's assignment, whatever their phase or intensity, so neither it nor a highest mode need be where a member's band peaks. The other methods' modes are matched to those. Anharmonicity, which these values lack, lowers a stretch of H by about 4%, or more if it's hydrogen-bonded. Against 31 measured bands of groups on semiconductors, r²SCAN+rVV10's wavenumbers (with anharmonicity for stretches of H, and otherwise harmonic) are a median 0.6% off, or 12 cm⁻¹, with 12 too high. 30 are within 6%, and the worst is 7% off. Of 23 differences of 20 cm⁻¹ or more between like bands, 23 have the right sign, and their median error is 30%. That passed our marks, which were a median of 2.5%, nine in ten within 6%, four signs in five, and differences to 50%."], "members": [{"member": "at two bonded surface atoms (bare Ge and bare Ge)", "note": "Here it's the mean scissor of SiH₂ on Ge and Si.", "r²SCAN+rVV10": 910.0, "rev-vdW-DF2": 880.0, "PBEsol": 858.0}, {"member": "at two bonded surface atoms (bare Si and bare Ge)", "note": "Here it's the mean scissor of SiH₂ on Ge and Si.", "r²SCAN+rVV10": 911.0, "rev-vdW-DF2": 881.0, "PBEsol": 858.0}, {"member": "at two bonded surface atoms (bare Si and bare Si)", "note": "Here it's the mean scissor of SiH₂ on two Si.", "r²SCAN+rVV10": 909.0, "rev-vdW-DF2": 878.0, "PBEsol": 855.0}], "agreement": {"margin": 10.0, "all methods": {"on_each_member's_sign": {"agree": 3, "disagree": 0}, "on_each_pair's_order": {"agree": 0, "disagree": 0, "too_close_to_tell": 3}}, "rev-vdW-DF2 against r²SCAN+rVV10": {"on_each_member's_sign": {"agree": 3, "disagree": 0}, "on_each_pair's_order": {"agree": 0, "disagree": 0, "too_close_to_tell": 3}, "mean_difference": -30.3, "mean_absolute_difference_as_percent_of_the_mean_size": 3.3, "mean_absolute_difference_in_changes_between_members_as_percent_of_their_mean_size": null}, "PBEsol against r²SCAN+rVV10": {"on_each_member's_sign": {"agree": 3, "disagree": 0}, "on_each_pair's_order": {"agree": 0, "disagree": 0, "too_close_to_tell": 3}, "mean_difference": -53.0, "mean_absolute_difference_as_percent_of_the_mean_size": 5.8, "mean_absolute_difference_in_changes_between_members_as_percent_of_their_mean_size": null}}}, {"quantity": "the harmonic wavenumber of the mean umbrella of MH₃, after the step, in cm⁻¹", "methods_and_checks": ["Plane-wave PAW DFT on slabs in VASP 6.6.1, with each method's force constants at its own minimum, for the atoms around the named group alone. In the quantity's name, M stands for an added group's central atom, A for one of the face's own atoms other than C, N, O or a chalcogen, and Hal for a halogen. A mean is over r²SCAN+rVV10's modes of that motion, by our code's assignment, whatever their phase or intensity, so neither it nor a highest mode need be where a member's band peaks. The other methods' modes are matched to those. Anharmonicity, which these values lack, lowers a stretch of H by about 4%, or more if it's hydrogen-bonded. Against 31 measured bands of groups on semiconductors, r²SCAN+rVV10's wavenumbers (with anharmonicity for stretches of H, and otherwise harmonic) are a median 0.6% off, or 12 cm⁻¹, with 12 too high. 30 are within 6%, and the worst is 7% off. Of 23 differences of 20 cm⁻¹ or more between like bands, 23 have the right sign, and their median error is 30%. That passed our marks, which were a median of 2.5%, nine in ten within 6%, four signs in five, and differences to 50%."], "members": [{"member": "at two bonded surface atoms (bare Ge and bare Ge)", "note": "Here it's the mean umbrella of SiH₃ on Si.", "r²SCAN+rVV10": 865.0, "rev-vdW-DF2": 837.0, "PBEsol": 810.0}, {"member": "at two bonded surface atoms (bare Si and bare Ge)", "note": "Here it's the mean umbrella of SiH₃ on Si.", "r²SCAN+rVV10": 865.0, "rev-vdW-DF2": 837.0, "PBEsol": 811.0}, {"member": "at two bonded surface atoms (bare Si and bare Si)", "note": "Here it's the mean umbrella of SiH₃ on Si.", "r²SCAN+rVV10": 866.0, "rev-vdW-DF2": 839.0, "PBEsol": 811.0}], "agreement": {"margin": 10.0, "all methods": {"on_each_member's_sign": {"agree": 3, "disagree": 0}, "on_each_pair's_order": {"agree": 0, "disagree": 0, "too_close_to_tell": 3}}, "rev-vdW-DF2 against r²SCAN+rVV10": {"on_each_member's_sign": {"agree": 3, "disagree": 0}, "on_each_pair's_order": {"agree": 0, "disagree": 0, "too_close_to_tell": 3}, "mean_difference": -27.7, "mean_absolute_difference_as_percent_of_the_mean_size": 3.2, "mean_absolute_difference_in_changes_between_members_as_percent_of_their_mean_size": null}, "PBEsol against r²SCAN+rVV10": {"on_each_member's_sign": {"agree": 3, "disagree": 0}, "on_each_pair's_order": {"agree": 0, "disagree": 0, "too_close_to_tell": 3}, "mean_difference": -54.7, "mean_absolute_difference_as_percent_of_the_mean_size": 6.3, "mean_absolute_difference_in_changes_between_members_as_percent_of_their_mean_size": null}}}, {"quantity": "the harmonic wavenumber of the highest heavy-atom stretch of MH₃, after the step, in cm⁻¹", "methods_and_checks": ["Plane-wave PAW DFT on slabs in VASP 6.6.1, with each method's force constants at its own minimum, for the atoms around the named group alone. In the quantity's name, M stands for an added group's central atom, A for one of the face's own atoms other than C, N, O or a chalcogen, and Hal for a halogen. A mean is over r²SCAN+rVV10's modes of that motion, by our code's assignment, whatever their phase or intensity, so neither it nor a highest mode need be where a member's band peaks. The other methods' modes are matched to those. Anharmonicity, which these values lack, lowers a stretch of H by about 4%, or more if it's hydrogen-bonded. Against 31 measured bands of groups on semiconductors, r²SCAN+rVV10's wavenumbers (with anharmonicity for stretches of H, and otherwise harmonic) are a median 0.6% off, or 12 cm⁻¹, with 12 too high. 30 are within 6%, and the worst is 7% off. Of 23 differences of 20 cm⁻¹ or more between like bands, 23 have the right sign, and their median error is 30%. That passed our marks, which were a median of 2.5%, nine in ten within 6%, four signs in five, and differences to 50%."], "members": [{"member": "at two bonded surface atoms (bare Ge and bare Ge)", "note": "Here it's the highest heavy-atom stretch of SiH₃ on Si.", "r²SCAN+rVV10": 450.0, "rev-vdW-DF2": 435.0, "PBEsol": 437.0}, {"member": "at two bonded surface atoms (bare Si and bare Ge)", "note": "Here it's the highest heavy-atom stretch of SiH₃ on Si.", "r²SCAN+rVV10": 451.0, "rev-vdW-DF2": 434.0, "PBEsol": 437.0}], "agreement": {"margin": 10.0, "all methods": {"on_each_member's_sign": {"agree": 2, "disagree": 0}, "on_each_pair's_order": {"agree": 0, "disagree": 0, "too_close_to_tell": 1}}, "rev-vdW-DF2 against r²SCAN+rVV10": {"on_each_member's_sign": {"agree": 2, "disagree": 0}, "on_each_pair's_order": {"agree": 0, "disagree": 0, "too_close_to_tell": 1}, "mean_difference": -16.0, "mean_absolute_difference_as_percent_of_the_mean_size": 3.6, "mean_absolute_difference_in_changes_between_members_as_percent_of_their_mean_size": null}, "PBEsol against r²SCAN+rVV10": {"on_each_member's_sign": {"agree": 2, "disagree": 0}, "on_each_pair's_order": {"agree": 0, "disagree": 0, "too_close_to_tell": 1}, "mean_difference": -13.5, "mean_absolute_difference_as_percent_of_the_mean_size": 3.0, "mean_absolute_difference_in_changes_between_members_as_percent_of_their_mean_size": null}}}]}